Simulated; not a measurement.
{"formula": "MgGa2GeN4", "space_group": "I-42m", "property": "lattice thermal conductivity", "of": {"temperature_K": 300}, "method": {"name": "the phonons' Boltzmann equation with three-phonon, four-phonon and isotope scattering, and wave-like tunnelling between branches, on forces from r²SCAN", "program": "The DFT code, phono3py 4.13 and FourPhonon 1.3, with our own scripts for the force constants", "known_error": "In our test of r²SCAN near 300 K on 44 crystals that are bonded in three dimensions, it lay typically 13% above single crystals' measured values and 50% above polycrystals', and one in ten was off by a factor of 2."}, "notes": ["The crystal is taken as perfectly ordered, and any mixing of its elements on one kind of site, as in a solid solution, would usually lower the conductivity, and greatly if their masses differ widely.", "The conductivity is a mean over directions, for the perfect lattice as it is at 0 K, whether or not that survives to this temperature.", "The force constants were fitted to the forces in 140 randomly displaced supercells, with Born charges found by perturbation theory with r²SCAN.", "The strongest bonds set the cubic forces' share, which says little of a loosely held atom.", "The carriers' medians are weighted by the heat that each mode carries, and that of the free path needn't be the product of the other two. These medians follow whichever modes still carry the heat, so more scattering can raise them.", "Branches are counted from the lowest at each wavevector.", "The phonons' mesh has 1,210 wavevectors, and a listed mode's share of the heat is that of all its equivalent wavevectors together. The modes nearest Γ also stand for the longer waves that the mesh misses, so their shares, and those of the lowest frequencies, depend on the mesh.", "The grains' walls are taken to scatter every phonon. The values by axis within one grain have the bulk crystal's tunnelling.", "Wavevectors q are in the reciprocal axes of the conventional cell.", "The remaining notes are on the crystal's structure and ground state.", "The gap in r²SCAN is typically 20 to 30% too narrow, by our tests."], "structure": {"cell": {"a": 4.574, "c": 8.815}, "sites": [["Mg", "2a", 0, 0, 0], ["Ga", "4d", 0, 0.5, 0.25], ["Ge", "2b", 0, 0, 0.5], ["N", "8i", 0.2319, 0.2319, 0.3742]], "relaxed_in": "r²SCAN", "starting_structure": "a calculated one from the Alexandria database"}, "values": {"conductivity_W_per_m_K": 89, "conductivity_by_axis_W_per_m_K": {"a": 89, "b": 89, "c": 90}, "isotopically_pure_conductivity_W_per_m_K": 97, "conductivity_in_100_nm_grains_W_per_m_K": 26, "conductivity_by_axis_within_one_100_nm_grain_W_per_m_K": {"a": 26, "b": 26, "c": 27}, "frequency_below_which_heat_is_carried_in_100_nm_grains_cm-1": {"50%": 133, "90%": 241}, "percent_of_heat_by_the_lowest_three_branches_in_100_nm_grains": 74, "lattice_thermal_diffusivity_mm2_per_s": 36, "isochoric_heat_capacity_MJ_per_m3_K": 2.49, "heat_carriers": {"median_free_path_nm": 320, "median_speed_km_per_s": 4.5, "median_lifetime_ps": 67, "percent_of_heat_capacity_that_carries_half_the_heat": 1.3}, "frequency_below_which_heat_is_carried_cm-1": {"50%": 96, "90%": 167}, "percent_of_heat_by_frequency_cm-1": {"0 to 50": 15, "50 to 75": 19, "75 to 100": 19, "100 to 125": 19, "125 to 150": 13, "150 to 175": 6, "175 to 200": 3, "200 to 225": 2, "over 225": 4}, "percent_of_heat_by_branch": {"1": 34, "2": 29, "3": 27, "4": 2, "5": 1, "6": 1, "7 to 24": 5}, "modes_that_carry_the_most_heat": [{"branch": 1, "at": "q = (1/11, 0, 0)", "equivalent_wavevectors": 4, "frequency_cm-1": 31, "speed_km_per_s": 4.7, "lifetime_ps": 680, "percent_of_heat": 4.3}, {"branch": 3, "at": "q = (1/11, 0, 1/5)", "equivalent_wavevectors": 8, "frequency_cm-1": 81, "speed_km_per_s": 7.8, "lifetime_ps": 130, "percent_of_heat": 4.3}, {"branch": 3, "at": "q = (1/11, 0, 0)", "equivalent_wavevectors": 4, "frequency_cm-1": 47, "speed_km_per_s": 7.0, "lifetime_ps": 260, "percent_of_heat": 3.6}, {"branch": 3, "at": "q = (1/11, 1/11, 0)", "equivalent_wavevectors": 4, "frequency_cm-1": 72, "speed_km_per_s": 7.5, "lifetime_ps": 220, "percent_of_heat": 3.1}, {"branch": 2, "at": "q = (1/11, 0, 0)", "equivalent_wavevectors": 4, "frequency_cm-1": 36, "speed_km_per_s": 5.3, "lifetime_ps": 260, "percent_of_heat": 2.1}, {"branch": 2, "at": "q = (2/11, 1/11, 1/5)", "equivalent_wavevectors": 16, "frequency_cm-1": 72, "speed_km_per_s": 4.5, "lifetime_ps": 120, "percent_of_heat": 1.8}, {"branch": 2, "at": "q = (1/11, 0, 1/5)", "equivalent_wavevectors": 8, "frequency_cm-1": 55, "speed_km_per_s": 5.2, "lifetime_ps": 110, "percent_of_heat": 1.7}, {"branch": 3, "at": "q = (0, 0, 1/5)", "equivalent_wavevectors": 2, "frequency_cm-1": 51, "speed_km_per_s": 6.7, "lifetime_ps": 210, "percent_of_heat": 1.6}], "heat_capacity_weighted_anharmonic_linewidth_percent_of_frequency": 0.41, "cubic_forces_at_classical_thermal_displacements_percent_of_harmonic": 14, "four_phonon_percent_of_heat_carrying_phonons_scattering": 2, "tunnelling_percent_of_conductivity": 0}, "ground_state": {"method": "r²SCAN", "program": "dft", "energy_above_hull_meV_per_atom": 24, "magnetic_order": "none"}, "notes_on_the_results": {"notes": ["The conductivity would be 2% higher without four-phonon scattering, and unchanged in the relaxation-time approximation.", "Our own correction for the longest sound waves, which phono3py's mesh samples poorly, gives 12% of the conductivity.", "By the fitted force constants, the lowest optical mode at Γ is 208 cm⁻¹, moving the atoms mostly along c, with 97% of its kinetic energy on Ga; and the lowest mode of the waves that double the cell, at q = (1/2, 0, 1/2), is 133 cm⁻¹, with 50% of its kinetic energy on Ga, 36% on Ge and 14% on N.", "A separate calculation of its harmonic spectrum, by frozen waves, found no imaginary mode at its own wavevectors."]}, "run_times": {"this_property": ["Drawing of randomly displaced supercells: 2 s on 4 vCPUs (AMD EPYC).", "r²SCAN single point, 142 runs: from 7 s (32 atoms, 2×2×2 k-mesh) to 26 s (40 atoms, 12 k-points) on 4 vCPUs (AMD EPYC), summing to 34 min.", "r²SCAN single point, 2 runs (40 atoms, 16 k-points): 9 s each on 16 vCPUs (AMD EPYC).", "r²SCAN DFPT permittivity and Born charges with their ground state (8 atoms, 147 k-points, further k-points of its own for the field's response): 25 s on 4 vCPUs (AMD EPYC).", "phono3py and FourPhonon, phonon Boltzmann transport with three-phonon scattering and randomly sampled four-phonon processes, after a fit of force constants to given forces (8 atoms, 1,210 three-phonon q-points): 3.1 min on 16 vCPUs (Intel Xeon).", "Together these used 3.2 vCPU-hours."]}}